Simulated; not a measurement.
{"formula": "ThFe2Ge2", "space_group": "I4/mmm", "property": "altermagnetism and spin splitting", "method": {"name": "r²SCAN", "program": "dft", "known_error": "Its classing of a given order agreed with a second analysis for all 137 antiferromagnets in our tests, so it is as sure as the calculated order and structure."}, "notes": ["In the calculated order, spins are opposed in half of the Fe–Fe pairs at 2.91 Å and in all at 4.12 Å. The real crystal's pattern can be another.", "The values leave out spin–orbit coupling.", "The remaining notes are on the crystal's structure and ground state.", "r²SCAN can give a metal moments that are too large, or that the real one lacks, and can choose the wrong order."], "caution": "The crystal's structure or ground state is in some doubt; see the notes after the results.", "values": {"is_altermagnet": false, "largest_spin_moment_within_a_sphere_μB": 2.61}, "structure": {"cell": {"a": 4.115, "c": 10.416}, "sites": [["Th", "2a", 0, 0, 0], ["Fe", "4d", 0, 0.5, 0.25], ["Ge", "4e", 0, 0, 0.3741]], "relaxed_in": "r²SCAN", "starting_structure": "a calculated one from the Materials Project"}, "ground_state": {"method": "r²SCAN", "program": "dft", "energy_above_hull_meV_per_atom": 0, "magnetic_order": "antiferromagnetic"}, "notes_on_the_results": {"notes": ["It isn't an altermagnet, since a translation takes one spin's atoms to the other's, which makes the two spins' bands the same at every k-point. None of the orders that were searched is one.", "The remaining notes are on the crystal's structure and ground state.", "In its magnetic order, a distortion strains the crystal by up to 1.7%, which is averaged out in the structure that is given."]}}